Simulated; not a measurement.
{"formula": "Ba2ZrIrO6", "space_group": "Fm-3m", "property": "magnetic ground state among collinear orders", "method": {"name": "r²SCAN", "program": "The DFT code, and the DFT code for spin–orbit coupling, in r²SCAN's locally collinear form", "known_error": "On oxides and halides that come out as metals without a U in our tests, it told rightly whether a magnet has a net moment or is an antiferromagnet in 25 of 44, and gave moments to 32 of 38 that have no magnetic order. Its competing phases and elements may have used any of our builds. Put on one zero, their energies agreed within 0.13 meV per atom in nine of ten, but about one magnetic run in fifty ended in another state."}, "notes": ["The moments are spins alone, and a site's is that within a sphere whose radius is about 0.4 of its atom's shortest bond. That holds only a third to three quarters of a 4d or 5d ion's spin.", "The values with spin–orbit coupling rest on a further run, with no atom moved and the spins started along c. All the others leave it out.", "Without a U, r²SCAN can turn an insulating oxide or halide with moments into a metal.", "The magnetic orders were compared without spin–orbit coupling, which is strong on Ir, and can change which is lowest.", "r²SCAN can give a metal moments that are too large, or that the real one lacks, and can choose the wrong order."], "caution": "Some of these results are doubtful; see the notes after them.", "structure": {"cell": {"a": 8.203}, "sites": [["Ba", "8c", 0.25, 0.25, 0.25], ["Zr", "4a", 0, 0, 0], ["Ir", "4b", 0.5, 0.5, 0.5], ["O", "24e", 0.2545, 0, 0]], "relaxed_in": "r²SCAN", "starting_structure": "a calculated one from the Alexandria database"}, "values": {"magnetic_order": "ferromagnetic", "kind_of_order_is_decided_in_this_method": true, "net_moment_μB_per_formula_unit": 1.0, "magnetisation_T": 0.084, "site_moments_μB": {"Ir": 0.46, "O": 0.07}, "spin_polarisation_at_fermi_level_percent": -100, "whole_band_gap_of_the_insulating_spin_eV": 2.57, "with_spin_orbit": {"sizes_of_spin_moments_μB": {"Ir": 0.07}, "net_spin_moment_μB_per_formula_unit": 0.15}, "without_it_on_the_same_k_points": {"sizes_of_spin_moments_μB": {"Ir": 0.46}, "net_spin_moment_μB_per_formula_unit": 1.0}, "list_of_orders": [{"order": "parallel spins", "energy_meV_per_magnetic_atom": 0}, {"order": "spins opposed in 1/4 of the Ir–Ir pairs at 5.80 Å", "energy_meV_per_magnetic_atom": 18.4}, {"order": "spins opposed in half of the Ir–Ir pairs at 5.80 Å (0.3 μB on Ir)", "energy_meV_per_magnetic_atom": 33}, {"order": "spins opposed in 2/3 of the Ir–Ir pairs at 5.80 Å (0.2 μB on Ir)", "energy_meV_per_magnetic_atom": 42}]}, "ground_state": {"method": "r²SCAN", "program": "The DFT code, and the DFT code for spin–orbit coupling, in r²SCAN's locally collinear form", "energy_above_hull_meV_per_atom": 2}, "notes_on_the_results": {"notes": ["By their coarse meshes of k-points, the list's energies can be several meV off.", "The polarisation is averaged over about 0.1 eV, and is negative since it favours the minority spin.", "This is the lowest state found from 15 collinear starts. The list's distances and energies, per Ir, are from rougher runs with fewer k-points, on the structure relaxed from parallel spins. With the full k-points, and relaxed only where that promised a gain, the best other state of short period (spins opposed in half of the pairs at 5.80 Å) lies 28 meV per Ir higher. An order that turns over less often, as with two layers up and two down, or unevenly, as with one spin in four, lies closer to parallel spins, at +17.2 meV per Ir with the full k-points, but isn't counted as the best other state. The list leaves out the state without moments, which lies at +51.", "The Ir ions lie on a symmetry axis and, by a rough count from the net moment, may have their d level partly filled. Uniform strains that split it led to no clearly lower state, but no run started from a Jahn–Teller distortion that alternates from ion to ion. So r²SCAN could have missed a gap that needs such a distortion, or an order of the orbitals or charges.", "It is a half-metal, with its gap in the majority spin.", "Spin–orbit coupling takes the ground state's density of states at the Fermi level from 0.36 to 0.22 per eV per atom.", "The run with the coupling was started afresh, and also from larger moments. The starts ended within 0.1 meV per atom of each other, and the first is given.", "With spin–orbit coupling, Ir's spin density can point many ways within each atom, and r²SCAN has no unique form for that. The run with it takes the locally collinear form, which follows the spin's direction at each point. The gap and Ir's spin can depend strongly on that choice, and on the code. The projected form, which is the DFT code's default and takes only the spin along one axis, tends to give narrower gaps, and the multicollinear form wider ones. None is known to be the most accurate.", "The integral of the spin density's size, whatever its direction, is 0.79 μB per formula unit with the coupling and 1.12 without it."]}}